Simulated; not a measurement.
{"formula": "ErVO3", "space_group": "Pnma", "property": "refractive index and optical absorption", "method": {"name": "r²SCAN+U by independent particles, moved to HSE06's gap, without excitons, local fields, phonons or spin–orbit coupling", "program": "our DFT code", "known_error": "We have no test on magnets or with 4f electrons held in the core, and in our tests on 54 other crystals with direct gaps over 1.2 eV, it missed the refractive index measured below the gap by 3% on average."}, "notes": ["HSE06 can hold up moments and open a false gap in a compound that is really a metal, as many with one d electron or a mixed valence are.", "The onsets share the error of HSE06's gap. In our tests on seven magnetic oxides of Ti or V, HSE06's gap was 0.9 to 2.2 eV wider than the measured one.", "Coordinates of k are in the reciprocal axes of the conventional cell.", "The remaining notes are on the crystal's structure and ground state.", "Er is calculated as trivalent, with its 4f electrons held in the core, so their moment and levels are left out. Its PAW file is pslibrary's, regenerated with an added f projector that was set by agreement with VASP.", "In our tests on oxides, the gap in r²SCAN with a U missed measured ones by 0.5 eV on average, and was about as often too wide as too narrow.", "r²SCAN+U can choose the wrong magnetic order, or give one to a crystal that really has none."], "caution": "Some of these results are doubtful; see the notes after them.", "values": {"refractive_index_at_long_wavelengths": 2.16, "electronic_permittivity": 4.66, "refractive_index_at_589_nm": 2.27, "refractive_index_at_589_nm_by_polarisation": {"along a": 2.29, "along b": 2.19, "along c": 2.34}, "birefringence_at_long_wavelengths": 0.08, "birefringence_at_589_nm": 0.144, "abbe_number": null, "onset_of_direct_absorption_at_1_per_μm_eV": 2.47, "onset_above_band_gap_eV": 0.03, "onset_of_direct_absorption_at_10_per_μm_eV": 3.02, "direct_absorption_at_589_nm_per_μm": 0, "efficiency_of_an_ideal_solar_cell_0.5_μm_thick_by_direct_absorption_percent": 12.6}, "structure": {"cell": {"a": 5.658, "b": 7.486, "c": 5.219}, "sites": [["Er", "4c", 0.0738, 0.25, 0.4789], ["V", "4a", 0, 0, 0], ["O", "4c", 0.4525, 0.25, 0.6207], ["O", "8d", 0.1874, 0.5595, 0.6925]], "relaxed_in": "r²SCAN+U (U = 1 eV on V)", "starting_structure": "a calculated one from the Materials Project"}, "ground_state": {"method": "r²SCAN+U", "program": "our DFT code", "energy_above_hull_meV_per_atom": 0, "magnetic_order_without_4f_moments": "ferromagnetic", "kind_of_order_is_decided_in_this_method": false}, "notes_on_the_results": {"notes": ["Every transition is moved up by 1.42 eV, which makes the least direct gap 2.45 eV, as in HSE06. That is also its band gap, to within 0.02 eV.", "The transition across r²SCAN+U's least direct gap, at a point near k = (0.25, 0, 0), is weak: its Kane energy 2|p|²/m is 0.03 eV, as a mean over polarisations (0.00 along a, 0.00 along b and 0.09 along c). No transition at that point up to 3.0 eV higher has a mean Kane energy of 1 eV.", "Some polarisation reaches 1 per μm at 2.45 eV, and at 2.72 eV all of them do, a spread of 0.27 eV. By axis, it is first reached at 2.48 eV along a, 2.72 eV along b and 2.45 eV along c.", "Up to 9 eV, the mean ε₂, smoothed by 0.1 eV, has a peak of 2.9 at 3.2 eV.", "The mean index rises by 0.1715 from 656 to 486 nm, for an Abbe number of 7.4, which doesn't count, since the crystal absorbs at or near those wavelengths.", "The mean indices, the absorption, its onsets and the efficiency are from n and k averaged over the three principal polarisations, whose permittivities are the eigenvalues of the complex tensor. The electronic permittivity is the mean of those eigenvalues in the static limit, and so needn't be the mean index squared.", "Sunlight (AM1.5G) offers 7.0 mA/cm² above the band gap of 2.44 eV, of which a film 500 nm thick on a mirror, with no reflection at its front, absorbs 6.4. With only the radiative loss of a perfect absorber with that gap, a film's efficiency would be 12.6%. That is as uncertain as the absorption near the edge.", "The shift exceeds the gap that it corrects, so the strength of the absorption near the edge is uncertain. Where that absorption is strong, the index is uncertain too, even at long wavelengths. In a magnet one shift for all transitions is crude, and those within an ion's own shell, which colour many such crystals, are missing. The 4f electrons of Er are held in the core, so every transition from or to them is missing, and the real crystal can absorb light below these onsets.", "The remaining notes are on the crystal's structure and ground state.", "The magnetic order is undecided, since the lowest states are too close to rank with confidence.", "The gap depends on the order: in r²SCAN+U, though on other k-points, another state, with opposed spins and no net moment, has a gap that is about 0.3 eV wider."]}, "run_times": {"this_property": ["Our DFT code, HSE06 single point with band energies, 2 runs (20 atoms, 32 k-points, bands at 5 k-points, spin-polarised): 7.9 to 13 min each on 16 vCPUs (Intel Xeon).", "Our DFT code, PBEsol+U single point, 2 runs (20 atoms, 18 k-points, spin-polarised): 6 to 11 s each on 16 vCPUs (Intel Xeon).", "Our DFT code, PBEsol+U search for the lowest filling of the orbitals (20 atoms, 18 k-points, spin-polarised, light settings): 58 s on 16 vCPUs (Intel Xeon).", "Our DFT code, r²SCAN+U single point with independent-particle optics, 2 runs (20 atoms, 180 k-points, spin-polarised): 1.8 min (1 k-point for the optics, 65 empty bands) and 15 min (92 empty bands, k·p interpolation between the k-points) on 16 vCPUs (Intel Xeon).", "Together these used 10 vCPU-hours."]}}